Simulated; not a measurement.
{"formula": "Nb2CAs", "space_group": "P6_3/mmc", "property": "Bader charges", "method": {"name": "r²SCAN, with Bader's analysis of the density", "program": "our DFT code", "known_error": "In our tests on over 100 crystals, our DFT code's and VASP's mean charges of an element differed by 0.01 e in the median, and by about 0.3 e at most, in perchlorates, where our DFT code's match a calculation with all the electrons."}, "notes": ["A Bader charge is not an oxidation state: in a salt it's usually smaller, and in an alloy it also counts how the atoms share the space.", "Our own script averages the atoms' charges, and gives any maximum of the density on a bond between two like atoms of a non-metal or metalloid to those atoms.", "Electrons between the atoms, as in an electride, count as an atom's unless the density has a maximum there."], "structure": {"cell": {"a": 3.344, "c": 11.877}, "sites": [["Nb", "4f", "1/3", "2/3", 0.5944], ["C", "2a", 0, 0, 0], ["As", "2c", "1/3", "2/3", 0.25]], "relaxed_in": "r²SCAN", "starting_structure": "a calculated one from the Materials Project"}, "values": {"mean_charges_e": {"Nb": 1.49, "C": -1.87, "As": -1.12}, "mean_basin_volumes_Å3": {"Nb": 12.5, "C": 12.0, "As": 20.5}}, "ground_state": {"method": "r²SCAN", "program": "our DFT code", "energy_above_hull_meV_per_atom": 0, "magnetic_order": "none"}, "run_times": {"this_property": ["Our DFT code, r²SCAN single point with Bader charges (8 atoms, 1,125 k-points): 11 s on 4 vCPUs (AMD EPYC)."]}}